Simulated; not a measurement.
{"formula": "Ag2Mn2GeS6", "space_group": "C2/m", "property": "infrared spectrum", "method": {"name": "r²SCAN, from the harmonic vibrations at Γ and the Born charges, with those charges from Berry phases, and with the electronic permittivity in PBEsol+U (U = 3.9 eV on Mn)", "program": "dft", "known_error": "In our tests of r²SCAN on 200 measured infrared and Raman lines of 41 crystals, half of the frequencies were within 1.6% and nine in ten within 7%, soft ones worst, but no intensity was compared with a measurement; none of those tests was on a magnet."}, "notes": ["By symmetry, the optical modes are 7Ag + 8Bg, seen in Raman spectra alone; and 6Au + 9Bu, seen in infrared spectra alone.", "Only a few kinds of bond are examined in naming a mode's motion, so it may also stretch others.", "The magnetic order has less symmetry than the atoms, and the modes are averaged over its domains, so any splitting that it causes is left out.", "The lines are at their harmonic, transverse frequencies. Stability away from Γ wasn't calculated. Intensities are areas, averaged over directions and for a mole of the formula as it's written. A relative one has the largest as 100, and is null where symmetry forbids the line. Brackets give the direction of the field that is absorbed. Only the main shares of the kinetic energy are given.", "The remaining notes are on the crystal's structure and ground state.", "r²SCAN can choose the wrong magnetic order, or give one to a crystal that really has none."], "caution": "Some of these results are doubtful; see the notes after them.", "values": {"infrared_active_lines": 15, "strongest_line_cm-1": null}, "structure": {"cell": {"a": 6.373, "b": 10.261, "c": 6.699, "beta": 101.33}, "sites": [["Ag", "4g", 0, 0.1573, 0], ["Mn", "4h", 0, 0.3362, 0.5], ["Ge", "2c", 0, 0, 0.5], ["S", "4i", 0.7068, 0, 0.6958], ["S", "8j", -0.184, 0.1676, 0.2897]], "relaxed_in": "r²SCAN", "starting_structure": "a calculated one from the Alexandria database"}, "ground_state": {"method": "r²SCAN", "program": "dft", "energy_above_hull_meV_per_atom": 61, "magnetic_order": "antiferromagnetic"}, "notes_on_the_results": {"notes": ["HSE06 gave no electronic permittivity. The response to a field didn't converge with the k-points of our usual mesh, and no finer one was run. So PBEsol stood in for HSE06, with a U of 3.9 eV on Mn. In our tests PBEsol+U's value was 8 to 34% above HSE06's in seven magnets, and 81% in one with a narrow gap, so it doesn't compare well with another crystal's in HSE06. In PBEsol+U the least direct gap is only 0.20 eV, under our limit of 0.3 eV, below which the response to a field may not be converged. So the spectrum's numbers are only as calculated, and none but the number of lines counts as a value.", "The second strongest line, at 202 cm⁻¹, is 90% as strong as the strongest, so a small error could make them change places.", "The Born charges, as means over directions and each element's atoms, are 1.01 for Ag, 2.35 for Mn, 4.12 for Ge and −1.81 for S. A line's dipole needn't follow from the mean Born charges, since their principal values run from 0.74 to 1.32 for Ag, from 0.80 to 3.56 for Mn, from 2.02 to 5.54 for Ge and from −2.97 to −0.57 for S.", "The remaining notes are on the crystal's structure and ground state.", "The crystal's relaxation moved far from the starting structure.", "Without a U, the gap in r²SCAN of a compound with moments on an open d shell can be several times too narrow."]}, "run_times": {"this_property": ["r²SCAN finite-difference Γ-point phonons with their ground state (22 atoms, 100 k-points, spin-polarised): 33 min on 16 vCPUs (AMD EPYC).", "r²SCAN single point with Berry-phase polarisation, 34 runs (22 atoms, 120 k-points, spin-polarised): 54 s to 2.5 min each on 16 vCPUs, summing to 57 min.", "HSE06 single point (22 atoms, 24 k-points, spin-polarised): 2.5 min on 16 vCPUs (Intel Xeon).", "HSE06 DFPT permittivity and Born charges with their ground state (22 atoms, 24 k-points, spin-polarised): 95 min on 32 vCPUs (Intel Xeon).", "PBEsol+U single point, 4 runs (22 atoms, spin-polarised): from 10 s (12 k-points, light settings) to 26 s (24 k-points) on 4 vCPUs, summing to 71 s.", "PBEsol+U single point (22 atoms, 100 k-points, spin-polarised): 21 s on 16 vCPUs (Intel Xeon).", "PBEsol+U search for the lowest filling of the orbitals, 2 runs (22 atoms, 8 k-points, spin-polarised, light settings): 20 to 24 s each on 4 vCPUs.", "PBEsol+U single point with band energies, 3 runs (22 atoms, 100 k-points, spin-polarised): from 46 s (bands at 45 k-points) to 89 s (bands at 216 k-points) on 16 vCPUs (Intel Xeon), summing to 3.0 min.", "PBEsol+U DFPT permittivity and Born charges with their ground state (22 atoms, 100 k-points, 140-point k-mesh for the density and further k-points of its own for the field's response, spin-polarised): 9.9 min on 32 vCPUs (Intel Xeon).", "Together these used 81 vCPU-hours."]}}